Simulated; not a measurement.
{"material": "amorphous Zn₇₇Ga₂₃ oxide", "family": "amorphous oxide semiconductors", "design": {"base": "Zn", "second": "Ga", "second_percent": 23, "third": null, "third_percent": 0, "fourth": null, "fourth_percent": 0}, "nominal_atomic_percent": {"Ga": 10.87, "O": 52.72, "Zn": 36.41}, "method": "One cell of this glass, which learned potentials quenched from the melt and DFT then relaxed. One cell's values scatter about the glass's. Springs kept the hot anions from pairing. So fast a quench leaves more disorder than a real glass has, and the composition may really crystallise or unmix. VASP then calculated the cells in r²SCAN+rVV10 at one k-point, without spin. A cell counts as relaxed if no force is over 0.15 eV/Å. A learned potential proposes how the ions follow a strain or a field, and directions in which it slides are pinned. That can leave one cell's modulus a fifth too high. The moduli are Voigt's averages, an upper bound. Neighbours are counted within 1.32 times the cation's usual distance to its three nearest anions, and their means are over the cations. The mean bond length averages each kind of bond's median. The formation energy is from the elements' crystals and molecules, whose runs had their own cutoff and k-meshes, with no correction. The electrons' responses are plain r²SCAN's. ε∞ is from our DFT code, by perturbation theory on a 3×3×3 mesh, with the cells as VASP had relaxed them. The ions' part of κ is VASP's, with Born charges from a finite field at one k-point. The spectrum is VASP's, of independent electrons on a 3×3×3 mesh, with the empty bands raised by HSE06's shift. Tauc's line is fitted where α is 30,000 to 200,000 per cm, and no gap is given where it ends well below the cells' lowest transitions. The index is at 633 nm, from our DFT code's ε∞, with that spectrum's dispersion.", "check_against_measurements": {"summary": "Against measurements on dense films and bulk glasses of oxides and oxynitrides, this method's mean error, and its root-mean-square error in a change, were: density 1% low and 5% (45 cases); Young's modulus 18% low and 21% (29 cases); index 1% high and 3% (34 cases); dielectric constant κ 3% low and 37% (76 cases); Tauc gap 13% low and 23% (31 cases, and 1 with no value). Over amorphous materials of all sorts, they were 1% high and 2% for 50 bond lengths, and 1% high and 13% for 53 coordination numbers. No formation energy or thermal conductivity was compared. Those cases had ε∞ from VASP's finite field at one k-point, so the index and κ with our DFT code's ε∞ haven't been compared with measurements.", "properties": {"density": {"bar": "met", "least_change_taken_as_resolved": "12%"}, "Young's modulus": {"bar": "missed, with an error in a change of 21% (23% among films), against a bar of 11% and 64% for predicting no change", "least_change_taken_as_resolved": "26%"}, "refractive index": {"bar": "missed, with an error in a change of 4.1% among films, against a bar of 3.5% and 19% for predicting no change", "least_change_taken_as_resolved": "7%"}, "dielectric constant κ": {"bar": "missed, with an error in a change of 37% (45% among films), against a bar of 15% and 90% for predicting no change", "least_change_taken_as_resolved": "57%"}, "mean bond length": {"bar": "missed, with an error in a change of 2.7% among films, against a bar of 2% and 22% for predicting no change", "least_change_taken_as_resolved": "4%"}, "mean coordination number": {"bar": "missed, with an error in a change of 13% (15% among films), against a bar of 10% and 69% for predicting no change", "least_change_taken_as_resolved": "17%"}}}, "atoms_in_the_cell": {"Ga": 12, "O": 55, "Zn": 37}, "density_g_per_cm3": 5.41, "youngs_modulus_gpa": 95.247, "mean_coordination": 4.184, "mean_bond_length_angstrom": 1.956, "formation_energy_ev_per_atom": -1.675, "static_dielectric_constant": 12.691, "refractive_index": 2.047, "bulk_modulus_gpa": 105.611, "shear_modulus_gpa": 35.285, "electronic_dielectric_constant": 3.987, "hse06_gap_between_levels_at_gamma_ev": 2.71, "failures": [], "structure_from_the_learned_potential": {"cubic_cell_side_angstrom": 10.858, "positions_angstrom": {"Ga": [[8.99, 0.109, 1.656], [9.116, 0.757, 7.772], [2.59, 0.418, 3.478], [7.335, 2.481, 2.453], [3.39, 1.412, 9.582], [7.625, 6.521, 10.295], [0.134, 5.197, 3.761], [3.433, 9.251, 8.769], [7.79, 5.569, 2.473], [2.235, 7.375, 2.814], [0.532, 1.655, 0.422], [1.124, 5.754, 6.869]], "O": [[0.928, 8.215, 1.535], [0.746, 0.48, 3.905], [9.663, 5.683, 2.47], [4.528, 8.917, 10.195], [1.931, 0.833, 10.494], [3.754, 10.448, 4.722], [5.571, 3.822, 8.805], [3.722, 7.259, 4.393], [6.633, 9.487, 4.946], [7.782, 10.528, 0.368], [5.702, 9.234, 2.22], [8.459, 7.785, 0.662], [3.666, 0.141, 8.283], [7.274, 2.683, 0.58], [0.583, 7.102, 8.004], [9.073, 8.314, 5.663], [8.268, 4.924, 9.382], [8.904, 1.587, 2.718], [6.23, 6.379, 6.404], [6.849, 9.432, 7.982], [1.466, 8.553, 4.04], [0.468, 6.252, 5.237], [10.836, 4.485, 7.598], [7.01, 6.993, 3.37], [5.525, 1.464, 6.223], [10.509, 2.772, 10.091], [10.552, 1.78, 7.196], [8.695, 7.464, 8.981], [8.374, 0.504, 6.129], [2.897, 5.254, 7.019], [5.893, 1.467, 2.997], [6.879, 5.556, 0.88], [3.758, 6.958, 1.712], [7.762, 3.832, 6.646], [10.71, 0.037, 1.035], [4.792, 1.03, 10.808], [10.519, 3.63, 4.564], [0.657, 2.915, 1.749], [9.083, 9.59, 2.945], [5.969, 6.631, 9.386], [3.852, 8.276, 7.265], [4.731, 4.096, 5.332], [2.376, 1.832, 5.936], [3.289, 2.077, 3.223], [2.721, 2.896, 8.694], [7.8, 1.655, 8.797], [4.228, 3.742, 0.764], [1.115, 9.647, 6.436], [1.575, 5.581, 2.604], [3.044, 5.831, 10.179], [2.893, 10.277, 1.941], [1.786, 8.9, 9.61], [7.275, 4.063, 3.402], [0.027, 5.94, 10.602], [9.673, 10.046, 8.589]], "Zn": [[2.952, 8.779, 5.512], [5.091, 7.511, 3.039], [6.642, 4.408, 5.213], [3.758, 0.601, 6.446], [10.724, 2.158, 3.381], [6.827, 5.191, 7.977], [5.693, 7.899, 7.896], [8.61, 3.121, 9.966], [0.125, 8.184, 5.431], [1.633, 9.828, 0.483], [0.279, 9.617, 2.891], [3.096, 3.441, 6.413], [6.481, 2.537, 7.528], [0.777, 2.873, 8.453], [5.513, 10.462, 3.727], [9.94, 5.875, 8.811], [4.774, 2.363, 4.458], [4.499, 7.066, 10.686], [10.239, 7.159, 1.173], [4.527, 10.021, 0.886], [5.937, 4.071, 10.813], [3.737, 4.546, 8.963], [0.212, 4.439, 0.797], [8.571, 10.083, 4.751], [3.079, 5.076, 1.363], [1.548, 6.93, 9.787], [8.51, 9.223, 10.0], [4.285, 6.043, 5.769], [7.512, 8.597, 2.138], [8.547, 8.626, 7.456], [6.522, 10.664, 6.549], [9.656, 3.468, 6.296], [7.213, 7.616, 5.227], [6.696, 1.021, 10.371], [0.494, 9.14, 8.169], [4.317, 2.053, 1.627], [0.833, 0.674, 5.97]]}}, "structure_relaxed_by_dft": {"cubic_cell_side_angstrom": 10.828, "positions_angstrom": {"Ga": [[8.966, 0.094, 1.638], [9.094, 0.758, 7.763], [2.566, 0.442, 3.482], [7.302, 2.456, 2.467], [3.404, 1.443, 9.543], [7.59, 6.49, 10.264], [0.151, 5.156, 3.746], [3.447, 9.233, 8.742], [7.764, 5.532, 2.46], [2.237, 7.345, 2.799], [0.538, 1.668, 0.431], [1.132, 5.752, 6.853]], "O": [[0.94, 8.187, 1.506], [0.721, 0.468, 3.902], [9.644, 5.631, 2.432], [4.549, 8.89, 10.165], [1.928, 0.86, 10.437], [3.741, 10.421, 4.703], [5.55, 3.794, 8.776], [3.719, 7.228, 4.383], [6.624, 9.459, 4.946], [7.74, 10.487, 0.365], [5.685, 9.2, 2.22], [8.422, 7.757, 0.645], [3.698, 0.154, 8.256], [7.26, 2.673, 0.594], [0.571, 7.11, 7.975], [9.065, 8.287, 5.624], [8.246, 4.901, 9.374], [8.867, 1.55, 2.736], [6.23, 6.353, 6.376], [6.858, 9.408, 7.985], [1.473, 8.536, 4.019], [0.493, 6.235, 5.207], [10.812, 4.483, 7.585], [7.003, 6.965, 3.363], [5.509, 1.448, 6.192], [10.474, 2.789, 10.079], [10.533, 1.781, 7.194], [8.645, 7.43, 8.925], [8.365, 0.503, 6.107], [2.906, 5.26, 7.027], [5.849, 1.449, 2.997], [6.815, 5.54, 0.884], [3.767, 6.923, 1.707], [7.745, 3.825, 6.646], [10.694, 0.032, 1.026], [4.784, 1.023, 10.778], [10.465, 3.613, 4.567], [0.64, 2.92, 1.77], [9.07, 9.542, 2.924], [5.933, 6.59, 9.344], [3.864, 8.255, 7.233], [4.722, 4.07, 5.367], [2.37, 1.83, 5.89], [3.253, 2.111, 3.211], [2.732, 2.911, 8.62], [7.764, 1.645, 8.775], [4.182, 3.703, 0.713], [1.15, 9.632, 6.425], [1.583, 5.548, 2.588], [3.011, 5.828, 10.162], [2.883, 10.275, 1.934], [1.801, 8.893, 9.584], [7.239, 4.042, 3.413], [0.009, 5.93, 10.566], [9.649, 10.012, 8.579]], "Zn": [[2.955, 8.753, 5.49], [5.091, 7.471, 3.033], [6.63, 4.43, 5.217], [3.737, 0.59, 6.42], [10.67, 2.141, 3.391], [6.818, 5.169, 7.956], [5.701, 7.871, 7.866], [8.578, 3.102, 9.946], [0.149, 8.171, 5.421], [1.636, 9.82, 0.472], [0.293, 9.591, 2.861], [3.101, 3.418, 6.455], [6.443, 2.526, 7.496], [0.783, 2.88, 8.451], [5.493, 10.424, 3.728], [9.906, 5.857, 8.777], [4.744, 2.367, 4.447], [4.49, 7.041, 10.67], [10.203, 7.159, 1.159], [4.524, 9.998, 0.888], [5.91, 4.039, 10.778], [3.739, 4.575, 8.941], [0.148, 4.445, 0.827], [8.559, 10.069, 4.716], [3.047, 5.05, 1.321], [1.522, 6.934, 9.777], [8.412, 9.19, 9.931], [4.269, 6.018, 5.76], [7.488, 8.566, 2.127], [8.555, 8.604, 7.409], [6.506, 10.634, 6.542], [9.628, 3.459, 6.304], [7.207, 7.593, 5.204], [6.669, 1.018, 10.338], [0.501, 9.133, 8.153], [4.282, 2.035, 1.619], [0.82, 0.682, 5.962]]}}, "run_times": ["melt and quench on the learned potential PET-MAD-S 1.6, 2 runs (97 to 104 atoms): 2,718 to 3,902 s each on 16 vCPUs (AMD EPYC).", "r²SCAN response to a field in our DFT code, 4 runs (95 to 104 atoms): 25 to 29 s each on one H100."]}